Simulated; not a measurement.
{"formula": "LaRh3Ga2", "space_group": "P6/mmm", "property": "plasma frequency and Fermi velocity", "method": {"name": "r²SCAN", "program": "The DFT code and BoltzTraP2 26.3.1", "known_error": "In our tests on 28 metals, its plasma frequencies missed the measured ones by 13% in the median and were mostly too high, most of all in the magnets Fe and FeSn, at 1.7 and 2.6 times the measured."}, "notes": ["BoltzTraP2 interpolated the bands from 171 irreducible k-points. The sums over the Fermi surface are at 300 K, without spin–orbit coupling. The plasma frequency is Drude's, unscreened. All electrons are taken to have one mean free path λ, which isn't calculated. Correlations that make electrons heavier are left out."], "structure": {"cell": {"a": 5.654, "c": 3.79}, "sites": [["La", "1a", 0, 0, 0], ["Rh", "3g", 0.5, 0, 0.5], ["Ga", "2c", "1/3", "2/3", 0]], "relaxed_in": "r²SCAN", "starting_structure": "a calculated one from the Materials Project"}, "values": {"plasma_frequency_eV": 5.36, "rms_fermi_velocity_1e5_m_per_s": 5.99, "resistivity_times_mean_free_path_1e-16_ohm_m2": 11.6, "lowest_plasma_frequency_eV": 3.33, "highest_plasma_frequency_eV": 8.01, "resistivity_times_mean_free_path_along_best_axis_1e-16_ohm_m2": 5.64, "resistivity_times_mean_free_path_along_worst_axis_1e-16_ohm_m2": 24.7}, "ground_state": {"method": "r²SCAN", "program": "dft", "energy_above_hull_meV_per_atom": 0, "magnetic_order": "none"}, "notes_on_the_results": {"notes": ["The plasma frequency is 3.33 eV in the ab plane and 8.01 along c, with a root mean square of 5.36.", "The resistivity times λ is 24.7 × 10⁻¹⁶ Ω m² in the ab plane and 5.64 along c, with a harmonic mean of 11.6."]}, "run_times": {"this_property": ["r²SCAN single point with band energies, 3 runs (6 atoms, 539 k-points): from 13 s (bands at 70 k-points) to 19 s (bands at 320 k-points) on 4 vCPUs, summing to 49 s.", "BoltzTraP2, band interpolation and Boltzmann transport, 2 runs (6 atoms, 5 bands): 10 s (70 irreducible k-points) and 13 s (171 irreducible k-points) on 4 vCPUs (Intel Xeon).", "Together these used 4.8 vCPU-minutes."]}}